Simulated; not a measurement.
{"material": "amorphous SiO₂/largely crystalline HfO₂ with an oxide layer of 75% Ta and 25% Be", "family": "dipole layers between amorphous silica and largely crystalline hafnia", "design": {"dopant": "Ta", "codopant": "Be", "share": 25}, "added_cations_1e14_per_cm2": {"Be": 1.81, "Ta": 5.44}, "method": "Learned potentials made this structure. NEP89 quenched the two films, and PET-MAD relaxed them, and then, with every mass set to 25 u, melted the middle of the stack at 5000 K, held it at 3200 K for 4.5 ps, cooled it to 1400 K in 9 ps and then to 100 K, and relaxed it. r²SCAN at 500 eV (PAW, Γ point, dipole correction) then relaxed it for up to 12 steps, towards 0.12 eV/Å. Atoms tagged 0 stayed where the potentials put them, and those tagged 2 moved as one body. The undoped stacks' and crystalline oxides' values were calculated beforehand in the DFT code, with the same PAW files. A threshold shift is the vacuum step of a blank, which is the same stack with a layer of HfO₂, less this stack's.", "check_against_measurements": "This method missed its check: for six elements, differences between mean shifts were 0.32 V off, where 0.25 was allowed and predicting no change gives 0.44. That supports a large change's direction, and not its size. The other quantities are unchecked. No measured shift was compared for Be.", "limits": "There is no silicon channel, gate metal or fixed charge, and the layer was put at the interface by hand. The potentials have no explicit long-range electrostatics. PET-MAD's energies favour large dipoles more than r²SCAN's do, so it probably exaggerates differences between layers. The slab's free faces can set its gap. The melt's height is fixed by an assumed volume for each oxide, which the added thickness mostly repeats.", "note": "This is one small glass. Its step scatters from glass to glass by 0.6 to 1.2 V, depending on the layer, so only the mean of many is a prediction. A state's shares are as the DFT code divides it among the atoms, and another division would give other shares.", "zero_of_the_shifts": "The blank only adds HfO₂ to HfO₂, which should shift nothing, yet its vacuum step lies 0.26 ± 0.05 V from that of the stack with no layer, for an unknown cause. So the zero of these shifts is unsure by about that much, and those from the blank were mostly more negative than the measured ones. This layer's mean shift is negative from the blank and positive from the stack with no layer, so the calculation doesn't show which way it moves a threshold.", "threshold_shift_of_all_cells_V": {"mean": -0.051, "standard_error": 0.069, "cells": 128, "mean_from_the_stack_with_no_layer": 0.214}, "r2SCAN": {"vacuum_step_hafnia_less_silica_eV": -0.984, "slab_gap_eV": 3.948, "highest_filled_state_shares": {"O": 0.96, "Si": 0.01, "Hf": 0.03, "Ta": 0.01, "Be": 0.0}, "lowest_empty_state_shares": {"O": 0.34, "Si": 0.01, "Hf": 0.04, "Ta": 0.61, "Be": 0.0}, "threshold_shift_V": -0.712, "largest_force_left_eV_per_angstrom": 0.918, "dopants": {"Be": {"effective_coordination_number": 3.47, "oxygen_bond_angstrom": 1.57, "share_of_its_oxygens_on_Si": 0.14, "share_of_its_oxygens_on_Hf": 0.86}, "Ta": {"effective_coordination_number": 4.75, "oxygen_bond_angstrom": 1.911, "share_of_its_oxygens_on_Si": 0.25, "share_of_its_oxygens_on_Hf": 0.5}}, "Si_O_Si_bridges": 42, "oxygens_on_one_Si": 12, "O_O_bonds": 0}, "structure_from_the_learned_potentials": {"cell_angstrom": [10.5, 10.5, 29.0], "elements": "O O O O O Si Si O O O O O O O Si O O Si O O O Si Si Si Si O O Si O O O Si O Si O O O O O O O Si O O O Si O Si O O Si Si O O Si O Si O O Si Si O O O Si O Si O O Si O Si O O O O Hf Hf O Hf Hf O O O O O O O O Hf O O Hf Hf O Hf O Hf Hf O O O Hf O Hf Hf O Hf O Hf O O O O Hf O Hf Hf O Hf O Hf O Hf O O O O O O O O O O O O O O O Hf Hf Hf O O O O O O Ta Ta O O O Ta O Ta O O Be O Ta O O O O Be Ta O O", "tags": "0001000011000001111000010111010011111001001001101011111011010011100111102112122122111112222121222111112112221121221212221112111222121122212121121111111111111111111111111", "positions_angstrom": [[8.595, 2.858, 5.131], [7.49, 2.323, 7.442], [4.572, 2.184, 7.726], [8.592, 3.96, 12.295], [8.938, 7.068, 8.383], [7.246, 3.088, 6.033], [4.482, 1.883, 6.137], [7.182, 4.684, 6.315], [5.045, 1.367, 12.765], [4.49, 8.909, 10.126], [0.291, 10.341, 7.796], [3.583, 8.041, 5.68], [9.866, 8.601, 6.09], [5.073, 6.066, 6.244], [10.054, 2.414, 5.734], [5.779, 5.086, 10.633], [8.805, 6.572, 13.174], [4.398, 1.811, 9.33], [7.54, 1.702, 11.718], [5.875, 2.416, 5.453], [7.478, 7.368, 6.281], [3.532, 6.531, 6.284], [8.811, 2.454, 8.364], [0.526, 8.625, 10.9], [6.568, 6.095, 6.818], [5.704, 1.172, 10.042], [1.927, 8.958, 10.199], [5.566, 8.475, 11.261], [2.935, 6.519, 7.804], [6.616, 5.325, 13.33], [10.207, 0.818, 5.396], [3.209, 9.513, 6.267], [3.213, 0.723, 9.561], [8.756, 2.708, 11.301], [10.164, 10.377, 16.446], [0.746, 3.744, 13.032], [8.894, 1.079, 9.186], [2.65, 5.409, 5.47], [6.499, 6.269, 8.439], [4.075, 3.092, 10.273], [4.184, 0.282, 5.892], [2.167, 3.931, 6.011], [0.659, 5.53, 9.007], [8.343, 9.506, 7.908], [10.048, 2.59, 7.344], [6.895, 6.113, 9.99], [1.271, 8.652, 14.898], [9.527, 10.202, 8.806], [3.121, 5.368, 10.096], [0.786, 3.398, 5.308], [8.233, 5.067, 13.404], [0.59, 2.149, 12.975], [10.433, 1.415, 14.264], [10.479, 7.142, 10.721], [9.803, 6.279, 9.54], [2.064, 4.099, 7.645], [3.197, 9.598, 9.45], [9.039, 9.622, 14.163], [1.741, 9.798, 5.672], [4.27, 4.561, 10.919], [8.673, 8.107, 7.114], [3.147, 9.31, 7.87], [8.439, 5.673, 10.229], [2.256, 4.021, 15.612], [9.451, 0.397, 15.064], [3.262, 2.797, 5.606], [2.335, 5.307, 8.716], [9.907, 9.555, 10.219], [6.736, 7.585, 10.616], [6.154, 0.91, 11.594], [8.743, 3.317, 9.748], [0.245, 10.005, 6.206], [3.989, 2.819, 23.802], [8.276, 2.591, 19.838], [3.86, 4.793, 12.51], [1.547, 2.818, 23.862], [4.278, 4.589, 19.692], [2.696, 4.568, 23.437], [9.196, 8.067, 21.848], [10.041, 9.182, 18.021], [0.108, 6.317, 22.338], [9.237, 9.823, 23.798], [4.98, 6.528, 20.164], [8.517, 8.342, 19.117], [6.912, 9.444, 16.568], [1.25, 8.081, 18.03], [2.912, 1.447, 15.612], [9.236, 2.822, 23.801], [6.795, 2.82, 23.855], [2.695, 1.068, 23.436], [6.476, 1.07, 22.037], [3.441, 7.792, 16.836], [7.942, 4.569, 23.429], [9.181, 5.56, 16.505], [1.547, 9.816, 23.861], [0.11, 2.819, 22.332], [9.199, 1.076, 21.844], [9.935, 1.74, 19.118], [4.284, 0.793, 19.606], [10.363, 6.453, 20.232], [2.558, 5.749, 19.354], [4.97, 4.753, 15.23], [2.696, 8.066, 23.438], [5.72, 9.787, 20.28], [9.902, 7.885, 14.106], [5.358, 6.32, 22.328], [6.472, 4.57, 22.038], [7.943, 8.069, 23.43], [0.696, 5.549, 17.222], [1.628, 7.143, 16.141], [3.948, 1.07, 21.85], [5.717, 7.427, 15.042], [6.796, 6.32, 23.854], [3.989, 9.822, 23.808], [6.54, 8.041, 19.745], [3.947, 8.074, 21.851], [0.645, 4.998, 19.166], [7.945, 1.07, 23.428], [1.224, 1.069, 22.046], [0.111, 9.817, 22.331], [0.417, 3.186, 20.147], [7.854, 4.467, 19.967], [2.886, 1.788, 18.583], [5.358, 2.819, 22.329], [6.147, 4.611, 18.874], [0.601, 2.609, 17.544], [5.358, 0.649, 17.926], [1.222, 4.57, 22.051], [1.549, 6.317, 23.869], [3.992, 6.32, 23.805], [4.924, 2.749, 20.254], [6.797, 9.82, 23.856], [5.298, 8.102, 18.196], [3.1, 9.664, 13.136], [9.194, 4.576, 21.846], [3.945, 4.574, 21.848], [9.237, 6.319, 23.809], [8.388, 0.623, 18.202], [1.224, 8.064, 22.049], [2.049, 4.873, 13.929], [5.358, 9.821, 22.332], [3.258, 7.826, 18.937], [3.946, 3.992, 17.69], [6.474, 8.071, 22.039], [7.165, 5.684, 16.768], [8.066, 1.156, 15.429], [4.631, 10.126, 15.219], [6.261, 9.815, 11.844], [5.799, 4.392, 16.85], [3.618, 0.737, 13.872], [10.15, 1.912, 11.657], [7.688, 6.461, 20.439], [0.636, 6.121, 14.575], [7.03, 0.831, 17.022], [0.068, 10.389, 19.517], [4.978, 6.164, 13.771], [6.547, 2.739, 16.724], [8.748, 4.569, 14.866], [9.017, 7.336, 20.323], [9.65, 7.514, 16.208], [2.407, 2.636, 16.963], [0.657, 8.718, 12.518], [4.913, 7.515, 12.401], [3.162, 6.556, 14.464], [3.138, 9.625, 19.51], [1.822, 8.973, 13.511], [5.205, 8.697, 16.255], [2.158, 1.633, 12.984], [9.13, 4.782, 18.453]]}, "structure_after_r2SCAN": {"cell_angstrom": [10.5, 10.5, 29.0], "elements": "O O O O O Si Si O O O O O O O Si O O Si O O O Si Si Si Si O O Si O O O Si O Si O O O O O O O Si O O O Si O Si O O Si Si O O Si O Si O O Si Si O O O Si O Si O O Si O Si O O O O Hf Hf O Hf Hf O O O O O O O O Hf O O Hf Hf O Hf O Hf Hf O O O Hf O Hf Hf O Hf O Hf O O O O Hf O Hf Hf O Hf O Hf O Hf O O O O O O O O O O O O O O O Hf Hf Hf O O O O O O Ta Ta O O O Ta O Ta O O Be O Ta O O O O Be Ta O O", "tags": "0001000011000001111000010111010011111001001001101011111011010011100111102112122122111112222121222111112112221121221212221112111222121122212121121111111111111111111111111", "positions_angstrom": [[8.595, 2.858, 5.131], [7.49, 2.323, 7.442], [4.572, 2.184, 7.726], [8.872, 4.16, 12.246], [8.938, 7.068, 8.383], [7.246, 3.088, 6.033], [4.482, 1.883, 6.137], [7.182, 4.684, 6.315], [5.207, 1.6, 12.647], [4.652, 9.023, 10.005], [0.291, 10.341, 7.796], [3.583, 8.041, 5.68], [9.866, 8.601, 6.09], [5.073, 6.066, 6.244], [10.054, 2.414, 5.734], [5.839, 5.198, 10.617], [9.167, 6.849, 13.174], [4.479, 1.89, 9.338], [7.704, 1.894, 11.717], [5.875, 2.416, 5.453], [7.478, 7.368, 6.281], [3.532, 6.531, 6.284], [8.811, 2.454, 8.364], [0.642, 8.662, 10.83], [6.568, 6.095, 6.818], [5.858, 1.34, 9.986], [2.043, 8.995, 10.149], [5.725, 8.644, 11.154], [2.935, 6.519, 7.804], [6.96, 5.695, 13.097], [10.207, 0.818, 5.396], [3.209, 9.513, 6.267], [3.324, 0.778, 9.591], [8.912, 2.888, 11.26], [10.381, 10.691, 16.129], [1.123, 4.039, 12.708], [8.898, 1.087, 9.196], [2.65, 5.409, 5.47], [6.499, 6.269, 8.439], [4.153, 3.18, 10.27], [4.184, 0.282, 5.892], [2.167, 3.931, 6.011], [0.665, 5.517, 8.988], [8.343, 9.506, 7.908], [10.048, 2.59, 7.344], [6.961, 6.208, 9.978], [1.59, 8.916, 14.726], [9.527, 10.202, 8.806], [3.13, 5.402, 10.093], [0.786, 3.398, 5.308], [8.552, 5.34, 13.309], [0.826, 2.459, 12.768], [10.599, 1.925, 14.113], [10.592, 7.185, 10.654], [9.844, 6.306, 9.531], [2.064, 4.099, 7.645], [3.299, 9.663, 9.422], [9.362, 10.025, 13.822], [1.741, 9.798, 5.672], [4.342, 4.662, 10.895], [8.673, 8.107, 7.114], [3.147, 9.31, 7.87], [8.488, 5.74, 10.261], [2.563, 4.13, 15.412], [9.671, 0.786, 14.789], [3.262, 2.797, 5.606], [2.335, 5.307, 8.716], [9.976, 9.579, 10.21], [6.883, 7.726, 10.517], [6.325, 1.093, 11.532], [8.792, 3.398, 9.682], [0.245, 10.005, 6.206], [4.509, 3.47, 23.518], [8.523, 3.166, 19.77], [4.046, 4.972, 12.493], [2.068, 3.469, 23.579], [4.794, 5.205, 19.392], [3.217, 5.219, 23.153], [9.717, 8.718, 21.564], [10.455, 9.682, 17.824], [0.628, 6.968, 22.054], [9.758, 10.474, 23.515], [5.502, 7.148, 19.938], [8.934, 8.88, 18.86], [7.299, 9.851, 16.445], [1.683, 8.604, 17.82], [2.964, 1.45, 15.51], [9.757, 3.473, 23.517], [7.316, 3.471, 23.572], [3.216, 1.718, 23.152], [6.997, 1.721, 21.754], [3.846, 8.292, 16.627], [8.463, 5.22, 23.146], [9.683, 5.906, 16.283], [2.067, 10.467, 23.577], [0.63, 3.47, 22.048], [9.72, 1.727, 21.561], [10.119, 2.117, 19.305], [4.746, 1.434, 19.35], [10.828, 7.094, 19.968], [3.033, 6.386, 19.204], [5.474, 4.964, 15.028], [3.216, 8.717, 23.154], [6.209, 10.438, 19.991], [10.164, 8.272, 14.085], [5.878, 6.971, 22.044], [6.992, 5.221, 21.755], [8.464, 8.72, 23.146], [1.276, 5.86, 17.107], [2.061, 7.5, 16.035], [4.469, 1.721, 21.567], [5.991, 7.724, 14.839], [7.316, 6.971, 23.57], [4.51, 10.473, 23.524], [6.984, 8.638, 19.494], [4.468, 8.725, 21.567], [1.148, 5.563, 19.066], [8.466, 1.721, 23.144], [1.745, 1.72, 21.763], [0.632, 10.468, 22.048], [0.81, 3.691, 19.9], [8.343, 5.107, 19.756], [3.334, 2.497, 18.403], [5.879, 3.47, 22.045], [6.692, 5.279, 18.667], [0.801, 2.607, 17.383], [5.728, 1.245, 17.61], [1.743, 5.221, 21.767], [2.069, 6.968, 23.585], [4.512, 6.971, 23.521], [5.433, 3.378, 19.98], [7.317, 10.471, 23.572], [5.65, 8.66, 18.008], [3.391, 9.836, 12.969], [9.714, 5.226, 21.562], [4.465, 5.224, 21.564], [9.758, 6.97, 23.526], [8.829, 1.08, 18.065], [1.745, 8.715, 21.766], [2.258, 5.142, 13.846], [5.878, 10.471, 22.049], [3.67, 8.448, 18.754], [4.549, 4.681, 17.463], [6.994, 8.722, 21.755], [7.661, 6.21, 16.522], [8.24, 1.476, 15.134], [5.026, 10.494, 15.007], [6.42, 9.986, 11.739], [6.354, 4.844, 16.684], [3.78, 0.931, 13.73], [10.35, 2.129, 11.501], [8.161, 7.087, 20.264], [0.851, 6.345, 14.631], [7.458, 1.285, 16.856], [0.405, 10.751, 19.528], [5.287, 6.371, 13.639], [7.244, 3.245, 16.735], [9.024, 4.795, 14.761], [9.474, 7.959, 20.098], [10.044, 7.905, 16.159], [2.499, 2.773, 16.744], [0.918, 8.762, 12.42], [5.048, 7.7, 12.274], [3.436, 6.733, 14.451], [3.581, 10.284, 19.252], [2.118, 9.126, 13.32], [5.618, 9.081, 16.037], [2.318, 1.782, 12.814], [9.641, 5.315, 18.266]]}, "run_times": ["melt and quench of 2 cells with the learned potential PET-MAD, 64 runs (169 atoms): 2,091 to 5,476 s each on 4 vCPUs (AMD EPYC, Intel Xeon).", "r²SCAN relaxation, 128 runs (169 atoms): 141 to 1,250 s each on 16 vCPUs (AMD EPYC, Intel Xeon).", "HSE06 single point, 4 runs (169 atoms): 439 to 1,078 s each on 16 vCPUs (AMD EPYC, Intel Xeon)."]}